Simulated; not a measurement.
{"formula": "Ti3VN4", "space_group": "Pm-3m", "property": "lattice thermal conductivity", "of": {"temperature_K": 600}, "method": {"name": "the phonons' Boltzmann equation with three-phonon, four-phonon and isotope scattering but none by electrons or spins, and wave-like tunnelling between branches, on forces from r²SCAN", "program": "The DFT code, phono3py 4.13 and FourPhonon 1.3, with our own scripts for the force constants", "known_error": "In our test on six metals, against the lattice's part in published calculations that have the electrons' scattering, three came within 15% and three were about 2 to 4 times too high, and four carbides and nitrides that we checked for their high values were 4 to 9 times too high."}, "notes": ["The conductivity is the ordered model's. Scattering by disorder is left out, so the disordered alloy's may be several times lower, above all where it mixes unlike masses.", "The conductivity is a mean over directions, for the perfect lattice as it is at 0 K, whether or not that survives to this temperature.", "The force constants were fitted to the forces in 32 randomly displaced supercells, without the long-range forces of Born charges, which need a gap.", "The forces are those of the antiferromagnetic state that was calculated, at 0 K. Heat that the spins carry is left out, and so is their scattering of phonons. That scattering would lower the lattice's part, above all where the spins are disordered.", "In r²SCAN the crystal has no gap, or one of under 0.1 eV. Heat that electrons carry, which is most of a good metal's, is left out, and so is their scattering of phonons. In our test, InAs, InSb and black phosphorus, whose calculated gaps are under 0.1 eV, came within 13% of their measured conductivities. Cu, TiC and θ-TaN came within 15% of the lattice's part in published calculations that have that scattering, but W was 4 times as high. Al was about 2 to 3.5 times as high as published even without it. TiN, HfN, TaC and NbC, which were checked for their high values, were 4 to 9 times as high as published lattice parts.", "The strongest bonds set the cubic forces' share, which says little of a loosely held atom.", "The carriers' medians are weighted by the heat that each mode carries, and that of the free path needn't be the product of the other two. These medians follow whichever modes still carry the heat, so more scattering can raise them.", "Branches are counted from the lowest at each wavevector.", "The phonons' mesh has 1,331 wavevectors, and a listed mode's share of the heat is that of all its equivalent wavevectors together. The modes nearest Γ also stand for the longer waves that the mesh misses, so their shares, and those of the lowest frequencies, depend on the mesh. The four-phonon rates are sampled at random, so the lifetime and share of a mode that is scattered mostly that way can be far off.", "Tunnelling between branches is in the conductivity, and is left out of the shares of the heat and of the medians. Tunnelling isn't calculated again for any figure in grains, with one isotope or without four-phonon scattering.", "The grains' walls are taken to scatter every phonon.", "The heat capacity and the diffusivity too are the vibrations' alone.", "The supercells' electrons are smeared by 0.2 eV, which weakens any anomaly that comes from the Fermi surface.", "Wavevectors q are in the reciprocal axes of the conventional cell.", "The remaining notes are on the crystal's structure and ground state.", "r²SCAN can give a metal moments that are too large, or that the real one lacks, and can choose the wrong order."], "caution": "Some of these results are doubtful; see the notes after them.", "values": {"conductivity_W_per_m_K": 21, "isotopically_pure_conductivity_W_per_m_K": 21, "conductivity_in_100_nm_grains_W_per_m_K": 11, "lattice_thermal_diffusivity_mm2_per_s": 5.1, "isochoric_heat_capacity_MJ_per_m3_K": 4.06, "heat_carriers": {"median_free_path_nm": 95, "median_speed_km_per_s": 5.3, "median_lifetime_ps": 15, "percent_of_heat_capacity_that_carries_half_the_heat": 0.72}, "frequency_below_which_heat_is_carried_cm-1": {"50%": 148, "90%": 198}, "percent_of_heat_by_frequency_cm-1": {"0 to 50": 11, "50 to 75": 7, "75 to 100": 10, "100 to 125": 14, "125 to 150": 13, "150 to 175": 22, "175 to 200": 13, "200 to 225": 5, "over 225": 5}, "percent_of_heat_by_branch": {"1": 33, "2": 29, "3": 29, "4": 2, "5": 1, "6": 1, "7 to 24": 5}, "modes_that_carry_the_most_heat": [{"branch": 3, "at": "q = (2/11, 1/11, 1/11)", "equivalent_wavevectors": 24, "frequency_cm-1": 162, "speed_km_per_s": 8.4, "lifetime_ps": 17, "percent_of_heat": 6.8}, {"branch": 3, "at": "q = (2/11, 1/11, 0)", "equivalent_wavevectors": 24, "frequency_cm-1": 150, "speed_km_per_s": 8.3, "lifetime_ps": 14, "percent_of_heat": 5.6}, {"branch": 1, "at": "q = (1/11, 1/11, 0)", "equivalent_wavevectors": 12, "frequency_cm-1": 57, "speed_km_per_s": 5.5, "lifetime_ps": 46, "percent_of_heat": 5.5}, {"branch": 3, "at": "q = (1/11, 1/11, 1/11)", "equivalent_wavevectors": 8, "frequency_cm-1": 116, "speed_km_per_s": 9.2, "lifetime_ps": 28, "percent_of_heat": 5.4}, {"branch": 1, "at": "q = (1/11, 0, 0)", "equivalent_wavevectors": 6, "frequency_cm-1": 40, "speed_km_per_s": 5.6, "lifetime_ps": 76, "percent_of_heat": 5.3}, {"branch": 2, "at": "q = (1/11, 0, 0)", "equivalent_wavevectors": 6, "frequency_cm-1": 40, "speed_km_per_s": 5.6, "lifetime_ps": 76, "percent_of_heat": 5.3}, {"branch": 1, "at": "q = (2/11, 1/11, 0)", "equivalent_wavevectors": 24, "frequency_cm-1": 89, "speed_km_per_s": 5.3, "lifetime_ps": 22, "percent_of_heat": 3.9}, {"branch": 1, "at": "q = (3/11, 1/11, 0)", "equivalent_wavevectors": 24, "frequency_cm-1": 122, "speed_km_per_s": 4.8, "lifetime_ps": 26, "percent_of_heat": 3.3}], "heat_capacity_weighted_anharmonic_linewidth_percent_of_frequency": 2.8, "cubic_forces_at_classical_thermal_displacements_percent_of_harmonic": 19, "four_phonon_percent_of_heat_carrying_phonons_scattering": 40, "tunnelling_percent_of_conductivity": 2}, "structure": {"cell": {"a": 4.22}, "sites": [["Ti", "3c", 0, 0.5, 0.5], ["V", "1a", 0, 0, 0], ["N", "1b", 0.5, 0.5, 0.5], ["N", "3d", 0.5, 0, 0]], "relaxed_in": "r²SCAN", "starting_structure": "an ordered model of a disordered alloy, made by putting other elements into a structure from the Materials Project or the Crystallography Open Database and relaxing it with the learned potential PET-OMat"}, "ground_state": {"method": "r²SCAN", "program": "dft", "energy_above_hull_meV_per_atom": 1, "magnetic_order": "antiferromagnetic"}, "notes_on_the_results": {"notes": ["Its phonons live so long that scattering by electrons, which is left out, may well dominate. So the conductivity may be several times too high, and fall too fast with temperature.", "The conductivity would be 132% higher without four-phonon scattering, and unchanged in the relaxation-time approximation. The rise without four-phonon scattering is more than those collisions' share suggests, partly since it rests on modes with little other scattering, which are sampled coarsely.", "Our own correction for the longest sound waves, which phono3py's mesh samples poorly, gives 10% of the conductivity.", "A separate calculation of its harmonic spectrum, by frozen waves, found no imaginary mode at its own wavevectors."]}, "run_times": {"this_property": ["Drawing of randomly displaced supercells: 2 s on 4 vCPUs (Intel Xeon).", "r²SCAN single point, 36 runs (spin-polarised): from 33 s (48 atoms, 36 k-points) to 4.3 min (80 atoms, 72 k-points) on 16 vCPUs, summing to 50 min.", "phono3py and FourPhonon, phonon Boltzmann transport with three-phonon scattering and randomly sampled four-phonon processes, after a fit of force constants to given forces (8 atoms, 1,331 three-phonon q-points): 51 s on 16 vCPUs (Intel Xeon).", "Together these used 14 vCPU-hours."]}}